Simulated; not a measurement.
{"formula": "K5AgO", "space_group": "C2/c", "property": "relaxed structure and formation energy", "method": {"name": "r²SCAN", "program": "dft", "known_error": "On alloys and other crystals with few anions or none in our tests, it missed measured formation enthalpies by 0.05 eV per atom and volumes by 1.5% on average. Its competing phases and elements may have used any of our builds. Put on one zero, their energies agreed within 0.13 meV per atom in nine of ten, but about one magnetic run in fifty ended in another state."}, "notes": ["The hull is built from a list of measured and predicted phases of these elements, in the same method. Most of those were relaxed by a learned potential and then loosely by DFT, which in a few left the potential's cell as it was.", "In our tests the cohesive energies of 22 transition metals missed by 0.4 eV per atom on average, and a compound carries its elements' errors in proportion.", "The states at the Fermi level are averaged over about 0.1 eV.", "A label such as K1 counts that element's sites, in the structure's order.", "The formation energy is relative to bcc K, fcc Ag and O₂ molecules.", "Our list of phases has no other structure of this formula, so none was compared."], "structure": {"cell": {"a": 13.409, "b": 9.219, "c": 10.731, "beta": 114.48}, "sites": [["K", "4e", 0, 0.0561, 0.25], ["K", "8f", 0.0238, 0.2766, 0.9732], ["K", "8f", 0.2132, 0.0318, 0.6128], ["Ag", "4e", 0, 0.4341, 0.25], ["O", "4a", 0, 0, 0]], "relaxed_in": "r²SCAN", "before_relaxation": {"source": "a calculated one from the Alexandria database", "space_group": "C2/c", "cell": {"a": 13.491, "b": 9.319, "c": 10.883, "beta": 114.36}, "sites": [["K", "4e", 0, 0.0559, 0.25], ["K", "8f", 0.0315, 0.2762, 0.9771], ["K", "8f", 0.213, 0.041, 0.614], ["Ag", "4e", 0, 0.437, 0.25], ["O", "4a", 0, 0, 0]]}}, "values": {"formation_energy_eV_per_atom": -0.436, "energy_above_hull_meV_per_atom": 64, "cohesive_energy_eV_per_atom": 1.86, "band_gap_eV": 0.0, "states_at_fermi_level_per_eV_per_atom": 0.47, "unenhanced_sommerfeld_coefficient_mJ_per_K2_per_mol_of_atoms": 1.11, "density_g_per_cm3": 1.76, "volume_Å3_per_atom": 43.12, "magnetic_order": "none", "dimensions_of_bonding": 3, "is_polar": false, "nearest_neighbours_Å": {"K–O": 2.6, "K–Ag": 3.44}, "neighbours": {"K1": "2 O at 2.73 Å (158° apart) and 1 Ag at 3.48 Å", "K2": "1 O at 2.60 Å and 2 Ag at 3.44 and 3.51 Å", "K3": "1 O at 2.62 Å and 1 Ag at 3.52 Å (O–K–Ag 177°)", "Ag": "7 K at 3.44 to 3.52 Å [distorted pentagonal bipyramid]", "O": "6 K (2 at 2.60, 2 at 2.62 and 2 at 2.73 Å) [OK₆ octahedron]"}, "shortest_distances_of_other_pairs_Å": {"K–K": 3.69}, "lowest_mixture_of_other_formulas": [{"formula": "K2O", "space_group": "Fm-3m", "share_of_atoms": 0.429, "formation_energy_eV_per_atom": -1.167, "structure_is_from": "the Materials Project"}, {"formula": "K", "share_of_atoms": 0.4}, {"formula": "KAg5", "space_group": "P6/mmm", "share_of_atoms": 0.171, "formation_energy_eV_per_atom": -0.001, "structure_is_by_analogy": true}], "energy_above_that_mixture_meV_per_atom": 64}, "notes_on_the_results": {"notes": ["DFT reaches this structure both by itself and after a learned potential has taken the relaxation's first steps. No distortion of lower symmetry was looked for, except any that an order of spins or orbitals brings, so the crystal may be unstable against one.", "No moments survive from a start with parallel spins."]}, "run_times": {"relaxation_and_ground_state": ["The learned potential PET-MAD, first guess at the structure, which DFT may not use (14 atoms): 12 s on 4 vCPUs (AMD EPYC).", "r²SCAN single point, 3 runs (14 atoms): from 9 s (60 k-points, light settings) to 26 s (18 k-points, spin-polarised) on 4 vCPUs (AMD EPYC), summing to 58 s.", "r²SCAN single point (14 atoms, 60 k-points, spin-polarised, light settings): 11 s on 16 vCPUs (AMD EPYC).", "r²SCAN relaxation, 3 runs (14 atoms): from 19 s (144 k-points, 2 steps) to 31 s (75 k-points, 6 steps) on 16 vCPUs (Intel Xeon), summing to 70 s.", "r²SCAN single point with band energies (14 atoms, 72 k-points, bands at 131 k-points): 37 s on 16 vCPUs (Intel Xeon).", "Together these used 36 vCPU-minutes."]}}